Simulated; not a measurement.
{"formula": "BiAlO3", "space_group": "P4mm", "property": "relaxed structure and formation energy", "method": {"name": "r²SCAN", "program": "dft", "known_error": "On oxides and halides in our tests, it missed measured formation enthalpies by 0.07 eV per atom and volumes by 1% on average. Its competing phases and elements may have used one too. Put on one zero, their energies agreed within 0.13 meV per atom in nine of ten, but about one magnetic run in fifty ended in another state."}, "notes": ["A learned potential took the relaxation's first steps, and DFT finished it. No distortion of lower symmetry was looked for, except any that an order of spins or orbitals brings, so the crystal may be unstable against one.", "The values with spin–orbit coupling rest on a further run, with no atom moved. All the others leave it out. In our tests on four compounds of Pb, formation energies lay 0.12 eV per atom below measured enthalpies on average without the coupling, and 0.03 below with it.", "The hull is built from a list of measured and predicted phases of these elements, in the same method. Most of those were relaxed by a learned potential and then loosely by DFT, which in a few left the potential's cell as it was.", "Without spin–orbit coupling, which lowers free atoms of Tl, Pb, Bi and Po, the cohesive energy is too high.", "A label such as O1 counts that element's sites, in the structure's order.", "The formation energy is relative to rhombohedral Bi, fcc Al and O₂ molecules.", "With spin–orbit coupling a gap in r²SCAN is usually too narrow, so it needn't be nearer the real one than the gap without."], "structure": {"cell": {"a": 3.624, "c": 4.497}, "sites": [["Bi", "1a", 0, 0, 0], ["Al", "1b", 0.5, 0.5, 0.4384], ["O", "1b", 0.5, 0.5, 0.8315], ["O", "2c", 0.5, 0, 0.3231]], "relaxed_in": "r²SCAN", "before_relaxation": {"source": "a calculated one from the Open Quantum Materials Database", "space_group": "P4mm", "cell": {"a": 3.651, "c": 4.279}, "sites": [["Bi", "1a", 0, 0, 0], ["Al", "1b", 0.5, 0.5, 0.444], ["O", "1b", 0.5, 0.5, 0.864], ["O", "2c", 0.5, 0, 0.3462]]}}, "values": {"formation_energy_eV_per_atom": -2.263, "energy_above_hull_meV_per_atom": 54, "cohesive_energy_eV_per_atom": 5.14, "band_gap_eV": 2.35, "gap_is_direct": false, "least_direct_gap_eV": 2.99, "density_g_per_cm3": 7.98, "volume_Å3_per_atom": 11.81, "magnetic_order": "none", "formation_energy_with_spin_orbit_eV_per_atom": -2.165, "band_gap_with_spin_orbit_eV": 2.01, "least_direct_gap_with_spin_orbit_eV": 2.56, "dimensions_of_bonding": 3, "is_polar": true, "nearest_neighbours_Å": {"Al–O": 1.77, "Bi–O": 2.32}, "neighbours": {"Bi": "8 O (4 at 2.32 and 4 at 2.67 Å)", "Al": "5 O (1 at 1.77 and 4 at 1.88 Å) [AlO₅ square pyramid]", "O1": "1 Al at 1.77 Å and 4 Bi at 2.67 Å", "O2": "2 Al at 1.88 Å (148° apart) and 2 Bi at 2.32 Å"}, "shortest_distances_of_other_pairs_Å": {"Bi–Al": 3.23, "Bi–Bi": 3.62, "Al–Al": 3.62}, "lowest_mixture_of_other_formulas": [{"formula": "Bi2Al4O9", "space_group": "Pbam", "share_of_atoms": 0.75, "formation_energy_eV_per_atom": -2.661, "structure_is_from": "the Materials Project"}, {"formula": "Bi2O3", "space_group": "P2_1/c", "share_of_atoms": 0.25, "formation_energy_eV_per_atom": -1.284, "structure_is_from": "the Materials Project"}], "energy_above_that_mixture_meV_per_atom": 54}, "measured": ["Measured on BiAlO3 (perovskite, R3c): density 8.201 g/cm³ (from unit-cell volume)."], "notes_on_the_results": {"notes": ["Through its 8 O, Bi shares faces with 4 Bi, edges with 4 Al, and corners with 4 Bi and 4 Al. Through its 5 O, Al shares edges with 4 Bi, and corners with 4 Bi and 4 Al (Al–O–Al 148°).", "Another structure of this formula, one built by analogy with a form of BiGaO₃, in space group Pcca, lies 8 meV per atom below the crystal. That structure has a formation energy of −2.271 eV per atom and 13.3 Å³ per atom, and is listed with 20 atoms in its primitive cell. On its own mesh of k-points, that structure's gap is 2.8 eV in r²SCAN.", "Another structure of this formula, a measured one (COD 4002369) in space group R3c, lies 1 meV per atom below the crystal, which counts as a tie, and its volume is about 6% smaller.", "No moments survive from a start with parallel spins.", "The band gap is indirect, from X to Z. The least direct gap lies at X.", "Without spin–orbit coupling, a wide gap in r²SCAN of an oxide of Bi is typically within about 10% of the measured edge of absorption."]}, "run_times": {"relaxation_and_ground_state": ["The learned potential PET-MAD, first guess at the structure, which DFT may not use (5 atoms): 14 s on 4 vCPUs (AMD EPYC).", "r²SCAN single point, 2 runs (5 atoms): 5 s (96 k-points) and 7 s (150 k-points, spin-polarised) on 4 vCPUs (AMD EPYC).", "r²SCAN relaxation, 2 runs (5 atoms): 12 s (150 k-points, 8 steps) and 12 s (600 k-points, 5 steps) on 4 vCPUs (AMD EPYC).", "r²SCAN single point with band energies, 2 runs (5 atoms, 150 k-points): 6 s (bands at 7 k-points) and 8 s (bands at 101 k-points) on 4 vCPUs (AMD EPYC).", "r²SCAN+SOC single point with band energies, 2 runs (5 atoms, 96 k-points): 5 s (bands at 11 k-points) and 12 s (with a search for the band edges over many further k-points) on 4 vCPUs (AMD EPYC).", "Together these used 5.4 vCPU-minutes."]}}